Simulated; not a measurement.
{"series": "Ions by the loss of H from WH2X, in the gas", "what_changes": "the ligand X", "about": "These values are gathered from the members' own records, and the series may have further members that aren't given here. A pair of members is compared in the methods that have both. The methods disagree on it if two put it in opposite orders, each by more than any stated margin, and it's otherwise too close to tell if one is within that margin. Signs are counted likewise. A percentage is null where the mean size is within the margin. Agreement between methods doesn't show that they're right.", "quantities": [{"quantity": "the threshold at 0 K of dissociative attachment, with the electron on what is lost, in eV", "methods_and_checks": ["A threshold is the least energy that an electron has to bring for the parts at rest, with no barrier or resonance calculated, and a negative one means that the step gives out energy. Single points in PySCF, in a triple-zeta basis with diffuse functions (quadruple zeta for CCSD(T)), on ωB97X-D3(BJ) structures, with a shared spin–orbit shift and, unless the value is vertical, zero-point energy. A member may never have been made. Each ion has the lowest form that any start reached. Other isomers weren't searched for, and may lie lower. Thresholds of attachment aren't checked against measurements."], "members": [{"member": "e⁻ + WCpH2 → WCpH + H⁻ (X = Cp)", "note": "The methods disagree on the spin of WCpH2: the doublet is lower in B2GP-PLYP-D3(BJ), by up to 0.05 eV. The relaxed WCpH2 is taken as the quartet in every method. ", "ωB97M-V": 2.35, "PBE0-D3(BJ)": 2.35, "r²SCAN-D4": 2.32, "B2GP-PLYP-D3(BJ)": 2.34, "CCSD(T)": 2.24}, {"member": "e⁻ + WH3 → WH2 + H⁻ (X = H)", "ωB97M-V": 2.17, "PBE0-D3(BJ)": 2.21, "r²SCAN-D4": 2.21, "B2GP-PLYP-D3(BJ)": 2.35, "CCSD(T)": 2.15}, {"member": "e⁻ + WH2F → WHF + H⁻ (X = F)", "ωB97M-V": 2.31, "PBE0-D3(BJ)": 2.36, "r²SCAN-D4": 2.34, "B2GP-PLYP-D3(BJ)": 2.49, "CCSD(T)": 2.29}, {"member": "e⁻ + WH2Cl → WHCl + H⁻ (X = Cl)", "ωB97M-V": 2.22, "PBE0-D3(BJ)": 2.28, "r²SCAN-D4": 2.27, "B2GP-PLYP-D3(BJ)": 2.41, "CCSD(T)": 2.21}], "agreement": {"margin": 0.05, "all methods": {"on_each_member's_sign": {"agree": 4, "disagree": 0}, "on_each_pair's_order": {"agree": 2, "disagree": 1, "too_close_to_tell": 3}}, "PBE0-D3(BJ) against ωB97M-V": {"on_each_member's_sign": {"agree": 4, "disagree": 0}, "on_each_pair's_order": {"agree": 4, "disagree": 0, "too_close_to_tell": 2}, "mean_difference": 0.0375, "mean_absolute_difference_as_percent_of_the_mean_size": 1.7, "mean_absolute_difference_in_changes_between_members_as_percent_of_their_mean_size": 30.2}, "r²SCAN-D4 against ωB97M-V": {"on_each_member's_sign": {"agree": 4, "disagree": 0}, "on_each_pair's_order": {"agree": 3, "disagree": 0, "too_close_to_tell": 3}, "mean_difference": 0.0225, "mean_absolute_difference_as_percent_of_the_mean_size": 1.7, "mean_absolute_difference_in_changes_between_members_as_percent_of_their_mean_size": 39.7}, "B2GP-PLYP-D3(BJ) against ωB97M-V": {"on_each_member's_sign": {"agree": 4, "disagree": 0}, "on_each_pair's_order": {"agree": 2, "disagree": 1, "too_close_to_tell": 3}, "mean_difference": 0.135, "mean_absolute_difference_as_percent_of_the_mean_size": 6.2, "mean_absolute_difference_in_changes_between_members_as_percent_of_their_mean_size": 95.2}, "CCSD(T) against ωB97M-V": {"on_each_member's_sign": {"agree": 4, "disagree": 0}, "on_each_pair's_order": {"agree": 3, "disagree": 0, "too_close_to_tell": 3}, "mean_difference": -0.04, "mean_absolute_difference_as_percent_of_the_mean_size": 1.8, "mean_absolute_difference_in_changes_between_members_as_percent_of_their_mean_size": 47.6}}}, {"quantity": "the threshold at 0 K of dissociative ionisation, in eV", "methods_and_checks": ["A threshold is the least energy that an electron has to bring for the parts at rest, with no barrier or resonance calculated, and a negative one means that the step gives out energy. Single points in PySCF, in a triple-zeta basis with diffuse functions (quadruple zeta for CCSD(T)), on ωB97X-D3(BJ) structures, with a shared spin–orbit shift and, unless the value is vertical, zero-point energy. A member may never have been made. Each ion has the lowest form that any start reached. Other isomers weren't searched for, and may lie lower. The check that follows covers only the members that are marked as within it. On 16 measured thresholds of dissociative ionisation (of halomethanes, three hydrides and three carbonyls), ωB97M-V is off by a mean of 0.25 eV (2.1%), which passes the limit of 3% that was set beforehand, as do its trends."], "members": [{"member": "e⁻ + WCpH2 → WCpH⁺ + H + 2 e⁻ (X = Cp)", "note": "The methods disagree on the spin of WCpH2: the doublet is lower in B2GP-PLYP-D3(BJ), by up to 0.05 eV. The relaxed WCpH2 is taken as the quartet in every method. ", "ωB97M-V": 9.42, "PBE0-D3(BJ)": 9.2, "r²SCAN-D4": 9.27, "B2GP-PLYP-D3(BJ)": 9.2, "CCSD(T)": 9.32}, {"member": "e⁻ + WH3 → WH2⁺ (rearranged) + H + 2 e⁻ (X = H)", "note": "WH2⁺ has 1 new H–H contact at a bonding distance (0.80 Å). So this value isn't comparable with an intact ion's.", "ωB97M-V": 11.24, "PBE0-D3(BJ)": 11.12, "r²SCAN-D4": 11.31, "B2GP-PLYP-D3(BJ)": 11.12, "CCSD(T)": 11.06}, {"member": "e⁻ + WH2F → WHF⁺ + H + 2 e⁻ (X = F)", "ωB97M-V": 11.33, "PBE0-D3(BJ)": 11.29, "r²SCAN-D4": 11.35, "B2GP-PLYP-D3(BJ)": 11.24, "CCSD(T)": 11.31}, {"member": "e⁻ + WH2Cl → WHCl⁺ + H + 2 e⁻ (X = Cl)", "ωB97M-V": 11.16, "PBE0-D3(BJ)": 11.07, "r²SCAN-D4": 11.13, "B2GP-PLYP-D3(BJ)": 11.04, "CCSD(T)": 11.11}], "agreement": {"margin": 0.05, "all methods": {"on_each_member's_sign": {"agree": 4, "disagree": 0}, "on_each_pair's_order": {"agree": 4, "disagree": 0, "too_close_to_tell": 2}}, "PBE0-D3(BJ) against ωB97M-V": {"on_each_member's_sign": {"agree": 4, "disagree": 0}, "on_each_pair's_order": {"agree": 5, "disagree": 0, "too_close_to_tell": 1}, "mean_difference": -0.118, "mean_absolute_difference_as_percent_of_the_mean_size": 1.1, "mean_absolute_difference_in_changes_between_members_as_percent_of_their_mean_size": 9.8}, "r²SCAN-D4 against ωB97M-V": {"on_each_member's_sign": {"agree": 4, "disagree": 0}, "on_each_pair's_order": {"agree": 5, "disagree": 0, "too_close_to_tell": 1}, "mean_difference": -0.0225, "mean_absolute_difference_as_percent_of_the_mean_size": 0.6, "mean_absolute_difference_in_changes_between_members_as_percent_of_their_mean_size": 12.2}, "B2GP-PLYP-D3(BJ) against ωB97M-V": {"on_each_member's_sign": {"agree": 4, "disagree": 0}, "on_each_pair's_order": {"agree": 6, "disagree": 0}, "mean_difference": -0.138, "mean_absolute_difference_as_percent_of_the_mean_size": 1.3, "mean_absolute_difference_in_changes_between_members_as_percent_of_their_mean_size": 6.7}, "CCSD(T) against ωB97M-V": {"on_each_member's_sign": {"agree": 4, "disagree": 0}, "on_each_pair's_order": {"agree": 5, "disagree": 0, "too_close_to_tell": 1}, "mean_difference": -0.0875, "mean_absolute_difference_as_percent_of_the_mean_size": 0.8, "mean_absolute_difference_in_changes_between_members_as_percent_of_their_mean_size": 9.1}}}, {"quantity": "the threshold at 0 K of dissociative attachment, with the electron on what remains, in eV", "methods_and_checks": ["A threshold is the least energy that an electron has to bring for the parts at rest, with no barrier or resonance calculated, and a negative one means that the step gives out energy. Single points in PySCF, in a triple-zeta basis with diffuse functions (quadruple zeta for CCSD(T)), on ωB97X-D3(BJ) structures, with a shared spin–orbit shift and, unless the value is vertical, zero-point energy. A member may never have been made. Each ion has the lowest form that any start reached. Other isomers weren't searched for, and may lie lower. Thresholds of attachment aren't checked against measurements."], "members": [{"member": "e⁻ + WCpH2 → WCpH⁻ + H (X = Cp)", "note": "The methods disagree on the spin of WCpH2: the doublet is lower in B2GP-PLYP-D3(BJ), by up to 0.05 eV. The relaxed WCpH2 is taken as the quartet in every method. ωB97M-V is 0.35 eV from CCSD(T) for this value, so the main value is unsure. Its own record has more doubts.", "ωB97M-V": 2.34, "PBE0-D3(BJ)": 2.25, "r²SCAN-D4": 2.26, "B2GP-PLYP-D3(BJ)": 1.94, "CCSD(T)": 1.98}, {"member": "e⁻ + WH3 → WH2⁻ + H (X = H)", "ωB97M-V": 2.19, "PBE0-D3(BJ)": 2.04, "r²SCAN-D4": 2.17, "B2GP-PLYP-D3(BJ)": 2.22, "CCSD(T)": 2.07}, {"member": "e⁻ + WH2F → WHF⁻ + H (X = F)", "note": "The methods disagree on the spin of WHF⁻: the sextet is lower in PBE0-D3(BJ) and r²SCAN-D4, by up to 0.13 eV. The relaxed WHF⁻ is taken as the quartet in every method.", "ωB97M-V": 1.82, "PBE0-D3(BJ)": 1.94, "r²SCAN-D4": 2.09, "B2GP-PLYP-D3(BJ)": 1.88, "CCSD(T)": 1.76}, {"member": "e⁻ + WH2Cl → WHCl⁻ + H (X = Cl)", "ωB97M-V": 1.62, "PBE0-D3(BJ)": 1.44, "r²SCAN-D4": 1.56, "B2GP-PLYP-D3(BJ)": 1.6, "CCSD(T)": 1.47}], "agreement": {"margin": 0.05, "all methods": {"on_each_member's_sign": {"agree": 4, "disagree": 0}, "on_each_pair's_order": {"agree": 5, "disagree": 1}}, "PBE0-D3(BJ) against ωB97M-V": {"on_each_member's_sign": {"agree": 4, "disagree": 0}, "on_each_pair's_order": {"agree": 6, "disagree": 0}, "mean_difference": -0.075, "mean_absolute_difference_as_percent_of_the_mean_size": 6.8, "mean_absolute_difference_in_changes_between_members_as_percent_of_their_mean_size": 37.9}, "r²SCAN-D4 against ωB97M-V": {"on_each_member's_sign": {"agree": 4, "disagree": 0}, "on_each_pair's_order": {"agree": 6, "disagree": 0}, "mean_difference": 0.0275, "mean_absolute_difference_as_percent_of_the_mean_size": 5.4, "mean_absolute_difference_in_changes_between_members_as_percent_of_their_mean_size": 43.1}, "B2GP-PLYP-D3(BJ) against ωB97M-V": {"on_each_member's_sign": {"agree": 4, "disagree": 0}, "on_each_pair's_order": {"agree": 5, "disagree": 1}, "mean_difference": -0.0825, "mean_absolute_difference_as_percent_of_the_mean_size": 6.4, "mean_absolute_difference_in_changes_between_members_as_percent_of_their_mean_size": 56.5}, "CCSD(T) against ωB97M-V": {"on_each_member's_sign": {"agree": 4, "disagree": 0}, "on_each_pair's_order": {"agree": 5, "disagree": 1}, "mean_difference": -0.173, "mean_absolute_difference_as_percent_of_the_mean_size": 8.7, "mean_absolute_difference_in_changes_between_members_as_percent_of_their_mean_size": 36.8}}}]}